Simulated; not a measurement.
{"formula": "MgZnSnF6", "space_group": "P312", "property": "surface energy and band edges", "of": {"face": "(1 0 -1 0)", "terminations": ["SnF2, with Mg at 1.51 Å beneath it as cut", "Zn, with 2 F at 0.16 Å beneath it as cut"]}, "method": {"name": "r²SCAN on a slab, with HSE06 for the band edges that are marked so", "program": "dft", "known_error": "In our tests on ten faces, ionisation energies were on average 0.4 eV off in HSE06 and 0.8 in r²SCAN, and up to 1.1 and 1.7 too low (MgO), and seven faces' affinities 0.3 and 0.4 eV off on average, and up to 0.9 and 1.2; the surface energy is untested."}, "notes": ["The cut breaks 7.4 Sn–F (2.42 Å) and 7.4 Zn–F (2.03 Å) bonds per nm², for the two new faces together.", "The slab's two sides differ, so its energy and stress are their means, and any pair of numbers is in the order of the terminations.", "The slab is bare and stoichiometric. A learned potential (PET-OMat) chose its cut and starting positions, from which r²SCAN relaxed it, with its middle held. A reconstruction may have been missed.", "The values leave out spin–orbit coupling.", "The remaining notes are on the crystal's structure and ground state.", "The gap of a halide in r²SCAN is typically 25 to 35% too narrow, by our tests."], "structure": {"cell": {"a": 5.294, "c": 5.104}, "sites": [["Mg", "1a", 0, 0, 0], ["Zn", "1c", "1/3", "2/3", 0], ["Sn", "1f", "2/3", "1/3", 0.5], ["F", "6l", 0.0284, 0.3273, 0.2137]], "relaxed_in": "r²SCAN", "starting_structure": "a calculated one from the Alexandria database", "slab": {"atoms": 45, "thickness_A": 22.9, "surface_cell": {"a": 5.1, "b": 5.29, "gamma": 90.0}}}, "values": {"mean_surface_energy_J_per_m2": 0.44, "ionisation_energy_eV": [6.49, 6.48], "electron_affinity_eV": [2.43, 2.42], "ionisation_energy_hse06_eV": [6.95, 7.05], "electron_affinity_hse06_eV": [1.98, 2.08], "mean_tensile_surface_stress_averaged_over_directions_N_per_m": 0.3, "outer_atoms_move_out_from_slab_middle_A": [{"Sn": -0.08, "F": -0.31}, {"Zn": -0.27}]}, "ground_state": {"method": "r²SCAN", "program": "dft", "energy_above_hull_meV_per_atom": 58, "magnetic_order": "none"}, "notes_on_the_results": {"notes": ["Another cut of this face gives 0.47 J/m², as the mean of its two sides."]}, "run_times": {"this_property": ["The learned potential PET-OMat, first guess at the structure, which DFT may not use (9 atoms): 12 s on 4 vCPUs (Intel Xeon).", "The learned potential PET-OMat, screening and relaxations of candidate slabs, 3 runs (at most 128 atoms): from 84 s (1 face) to 9.0 min (12 faces) on 16 vCPUs (AMD EPYC), summing to 12 min.", "r²SCAN single point, 10 runs (cell with vacuum): from 15 s (45 atoms, 16 k-points) to 46 s (90 atoms, 8 k-points) on 16 vCPUs (Intel Xeon), summing to 4.8 min.", "r²SCAN single point, 7 runs: from 13 s (9 atoms, 96 k-points) to 72 s (27 atoms, 16 k-points, cell with vacuum) on 4 vCPUs (Intel Xeon), summing to 4.2 min.", "r²SCAN relaxation in a fixed cell, 7 runs (cell with vacuum): from 23 s (27 atoms, 16 k-points, 6 steps) to 3.0 min (54 atoms, 8 k-points, 11 steps) on 16 vCPUs (Intel Xeon), summing to 7.7 min.", "r²SCAN single point with band energies, 3 runs (cell with vacuum): from 55 s (45 atoms, 16 k-points, bands at 38 k-points) to 1.9 min (90 atoms, 8 k-points, bands at 22 k-points) on 16 vCPUs (Intel Xeon), summing to 3.9 min.", "r²SCAN single point with band energies (9 atoms, 4×4×4 k-mesh, bands at 1 k-point): 11 s on 4 vCPUs (Intel Xeon).", "HSE06 single point with band energies (9 atoms, 4×4×4 k-mesh, bands at 2 k-points): 20 s on 16 vCPUs (AMD EPYC).", "HSE06 single point, 3 runs (cell with vacuum): from 25 s (27 atoms, 9 k-points) to 2.8 min (54 atoms, 6 k-points) on 16 vCPUs (Intel Xeon), summing to 4.0 min.", "Together these used 9.0 vCPU-hours.", "These runs were for 4 cuts of its faces together."]}}